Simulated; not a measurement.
{"formula": "AgFeF4", "space_group": "Pmna", "property": "refractive index and optical absorption", "method": {"name": "r²SCAN+U by independent particles, moved to HSE06's gap, without excitons, local fields, phonons or spin–orbit coupling", "program": "dft", "known_error": "We have no test on magnets, and in our tests on 54 other crystals with direct gaps over 1.2 eV, it missed the refractive index measured below the gap by 3% on average."}, "notes": ["In a magnet one shift for all transitions is crude, and those within an ion's own shell, which colour many such crystals, are missing.", "The onsets share the error of HSE06's gap. In our tests on 44 magnetic insulators of 3d metals, HSE06 missed the measured gap, mostly an edge of absorption, by 0.7 eV on average, and was usually too wide.", "Coordinates of k are in the reciprocal axes of the conventional cell.", "The remaining notes are on the crystal's structure and ground state.", "In our tests on five chlorides and bromides, the gap in r²SCAN with a U was up to 1.5 eV too narrow. We have tested no fluoride, whose gap may be several eV too narrow.", "r²SCAN+U can choose the wrong magnetic order, or give one to a crystal that really has none."], "structure": {"cell": {"a": 5.394, "b": 5.821, "c": 5.167}, "sites": [["Ag", "2a", 0, 0, 0], ["Fe", "2c", 0.5, 0.5, 0], ["F", "4g", 0.25, 0.3941, 0.25], ["F", "4h", 0, 0.2029, 0.6435]], "relaxed_in": "r²SCAN+U (U = 2.5 eV on Fe)", "starting_structure": "a calculated one from the Open Quantum Materials Database"}, "values": {"refractive_index_at_long_wavelengths": 1.68, "electronic_permittivity": 2.82, "refractive_index_at_589_nm": 1.72, "refractive_index_at_589_nm_by_polarisation": {"along a": 1.66, "along b": 1.79, "along c": 1.73}, "birefringence_at_long_wavelengths": 0.1, "birefringence_at_589_nm": 0.13, "abbe_number": 18, "onset_of_direct_absorption_at_1_per_μm_eV": 3.39, "onset_above_band_gap_eV": 0.18, "onset_of_direct_absorption_at_10_per_μm_eV": 3.53, "direct_absorption_at_589_nm_per_μm": 0, "efficiency_of_an_ideal_solar_cell_0.5_μm_thick_by_direct_absorption_percent": 1.5}, "ground_state": {"method": "r²SCAN+U", "program": "dft", "energy_above_hull_meV_per_atom": 28, "magnetic_order": "antiferromagnetic"}, "notes_on_the_results": {"notes": ["Every transition is moved up by 1.33 eV, which makes the least direct gap 3.27 eV, as in HSE06. The band gap in HSE06 is 3.20 eV, and without phonons nothing is absorbed between the two.", "The transition across r²SCAN+U's least direct gap, at the zone-boundary point k = (0.5, 0, 0), is forbidden or nearly so: its Kane energy 2|p|²/m is under 0.01 eV. No transition at that point up to 3.0 eV higher has a mean Kane energy of 1 eV.", "The polarisations' onsets lie close together: their spread, from where one reaches 1 per μm to where all do, is 0.02 eV.", "Up to 10 eV, the mean ε₂, smoothed by 0.1 eV, has 8 peaks, of which the lowest in energy and the most prominent are 1.5 at 3.6 eV, 1.5 at 4.3 eV, 1.7 at 4.8 eV and 1.9 at 7.3 eV."]}, "run_times": {"this_property": ["HSE06 single point with band energies (12 atoms, 54 k-points, bands at 6 k-points, spin-polarised): 26 s on 16 vCPUs (AMD EPYC).", "r²SCAN+U single point with independent-particle optics (12 atoms, 240 k-points, 120-point k-mesh for the optics, 109 bands, k·p interpolation between the k-points, spin-polarised): 23 s on 16 vCPUs (AMD EPYC).", "r²SCAN+U single point with independent-particle optics (12 atoms, 240 k-points, 1 k-point for the optics, 28 empty bands, spin-polarised): 25 s on 16 vCPUs (AMD EPYC).", "Together these used 20 vCPU-minutes."]}}